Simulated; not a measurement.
{"step": "Al(Me-amd)(C2H5)2* → Al(Me-amd)(C2H5)* + C2H5*", "abbreviations": {"Me-amd": "N,N'-dimethylacetamidinate, C4H9N2"}, "face": "Ni₂Al₃(10-11)", "about": "Part of a network of reactions for the thermal atomic layer deposition of Ni2Al3 on itself. The slab was cut from the crystal at rev-vdW-DF2's lattice (a = 4.023, c = 4.895 Å), and is 8.5 Å thick, with its lowest 56% of atoms held and Al outermost. In rev-vdW-DF2 it had the lowest surface energy of 27 endings of 9 low-index faces that aren't polar, each in its smallest cell, at chemical potentials midway between those of the film's equilibria with its two neighbouring solids. In rev-vdW-DF2's tests of this slab with Cl, CO and an adatom, a finer k-mesh than the energies' moved an energy of adsorption by up to 0.01 eV (0.9%), a wider cell (where the site was the same) by 0.01 eV (0.9%), and more held layers by 0.04 eV (2.9%), where the percentages are of those energies' mean size.", "method": "Plane-wave PAW DFT in our DFT code. rev-vdW-DF2 made the structures and vibrations, from starts that learned potentials proposed, and r²SCAN+rVV10, optB88-vdW and RPBE are single points on those structures. optB88-vdW is close kin to rev-vdW-DF2, so their agreement shows little, and RPBE has no dispersion, so it binds large fragments too weakly. A star marks what is adsorbed. Each fragment is alone in its cell on a clean face, where a film that grows is crowded and rough. Energies are electronic, with no zero-point energy unless they say so. The slab is Al96Ni48, with its lowest 80 atoms held, in a cell of 1.93 nm² by 27.5 Å, with a dipole correction. Its k-mesh is 2×2 shifted for structures and 3×3 for energies, which are extrapolated from a Gaussian smearing of 0.2 eV. Each energy had a search for lower electronic states. rev-vdW-DF2's also tested for a magnet, and the other methods have spin only where it found one. Wavenumbers are with the slab held still, so by the reduced mass the stretch of a bond to one of its atoms is too low, by up to about half where that atom is much the lighter. Reactants and products are each at their lowest found, and apart, from runs that aren't among those timed here. Free molecules and solids were relaxed in rev-vdW-DF2 too, in cells and meshes of their own, and each method has one cutoff for them and the slab. Atoms count as bonded within 1.22 times the sum of their covalent radii plus 0.1 Å, and hollows of different stacking aren't told apart.", "search": "The learned potential PET-MAD began 18 scans and 40 guesses with the bonds half made, and refined the lowest, which it also tried at 24 other places. Another learned potential climbed from 32 copies of the lowest tops. DFT tried 4 of the lowest paths, and a lower one may exist. Moves between sites and conformers are taken to be faster than the step. One calculator jumped between all these structures, which is the likely cause of any warning on its trajectory's energy.", "known_errors": ["Against 15 barriers of small molecules on Ru, Rh, Ir and NiAl, derived from measurements (three are those of functionals that match molecular beams, one of them RPBE), the mean absolute error was 0.41 eV (46% of the mean size) in rev-vdW-DF2, 0.50 (55%) in r²SCAN+rVV10, 0.35 (39%) in optB88-vdW and 0.16 (18%) in RPBE. On average rev-vdW-DF2 put the 7 from the gas 0.56 eV (77%) too low, the 5 splittings on the surface 0.29 eV (31%) too low and the 3 recombinations 0.28 eV (22%) too high. In rev-vdW-DF2, 29 differences between them of over 0.2 eV (0.87 on average) were 58% off, and 86% had the right sign. So rev-vdW-DF2 missed our pass mark (0.2 eV and 25%, with differences under 50% off and 85% right in sign). RPBE met it. Trends between faces are barely tested. No measured case had a halogen, a precursor or a large ligand, or was on Mo or a silicide.", "In all 26 whole reactions that were checked against tabulated enthalpies (of metal halides, carbonyls and RuO₄), all four methods put the way from the gaseous precursor to the film too far uphill, by a mean 1.6 to 1.9 eV a molecule (47% to 57% of the mean size). Their spread doesn't show this error, and how it's shared among the steps is unknown.", "A random 162 steps were searched again on PET-MAD alone, about three times as hard and from another seed. In rev-vdW-DF2 its top was over 0.1 eV lower (about 14% of a typical barrier) in 24, and that much higher in 11. Only 10 of the lower ones were converged saddles that lead to the products, and those were at most 0.5 eV lower.", "As a test of the program alone, VASP made r²SCAN+rVV10 single points on the same structures for 1099 steps of smaller fragments without spin. Its barriers differed from our DFT code's by a mean 0.004 eV (0.6% of their mean size), and by at most 0.03."], "outcome": "The top is a saddle that was converged on DFT's forces, with a negative curvature along its mode. DFT relaxations from its two sides gave the structures before and after it. Those could stop at 0.05 eV/Å, so either may be a shelf and no true minimum. The Al–C distance is already 2.56 Å in the minimum before this saddle, which is past what counts as a bond. DFT also followed that first stretch, and its top lies 0.09 eV lower in rev-vdW-DF2, though that is no converged saddle.", "top_above_the_reactants_eV": {"rev-vdW-DF2": 0.69, "r²SCAN+rVV10": 0.75, "optB88-vdW": 0.78, "RPBE": 0.67, "range": "0.11 eV, 15% of their mean size (0.09 eV without RPBE)"}, "top_above_the_free_molecule_eV": {"rev-vdW-DF2": -1.61, "r²SCAN+rVV10": -1.7, "optB88-vdW": -1.67, "RPBE": 0.27, "range": "1.97 eV, 150% of their mean size (0.09 eV without RPBE)", "signs": "differ, but only by RPBE's"}, "reaction_energy_eV": {"rev-vdW-DF2": -0.83, "r²SCAN+rVV10": -0.83, "optB88-vdW": -0.81, "RPBE": -0.95, "range": "0.14 eV, 16% of their mean size (0.02 eV without RPBE)", "signs": "agree"}, "rates": {"about": "By transition-state theory, at kT/h over the highest in free energy of the top and the two sides, with no tunnelling, diffusion or count of equivalent paths. Where two fragments meet, a constant is per site, and is to be multiplied by both coverages. The adsorbate's atoms vibrate harmonically on a rigid slab, with imaginary modes and those under 50 cm⁻¹ raised to that, which understates the entropy of what is loosely bound.", "°C": [200, 300, 400], "forward": {"rev-vdW-DF2_zero_point_change_to_the_top_eV": -0.02, "rev-vdW-DF2_prefactor_over_the_top_at_300_°C_per_s": "4.5e+13", "log10_rate_constant_per_s": {"rev-vdW-DF2": [6.5, 7.8, 8.7], "r²SCAN+rVV10": [5.8, 7.3, 8.3], "optB88-vdW": [5.4, 6.9, 8.0], "RPBE": [6.6, 7.9, 8.8], "range": [1.2, 1.0, 0.8], "range_without_RPBE": [1.1, 0.9, 0.7]}}, "backward": {"rev-vdW-DF2_zero_point_change_to_the_top_eV": 0.02, "rev-vdW-DF2_prefactor_over_the_top_at_300_°C_per_s": "5.9e+12", "log10_rate_constant_per_s": {"rev-vdW-DF2": [-3.6, -0.7, 1.3], "r²SCAN+rVV10": [-4.2, -1.2, 0.9], "optB88-vdW": [-4.5, -1.4, 0.7], "RPBE": [-4.8, -1.7, 0.5], "range": [1.2, 1.0, 0.8], "range_without_RPBE": [0.9, 0.7, 0.6]}}, "from_the_gas": {"about": "Of an ideal gas that is trapped at every collision, and then either leaves or takes this step, on 15 sites a nm².", "collisions_per_site_and_s_at_10_Pa": [6200.0, 5600.0, 5200.0], "log10_chance_per_collision": {"rev-vdW-DF2": [0.0, 0.0, 0.0], "r²SCAN+rVV10": [0.0, 0.0, 0.0], "optB88-vdW": [0.0, 0.0, 0.0], "RPBE": [-11.8, -11.2, -10.7], "range": [11.8, 11.2, 10.7], "range_without_RPBE": [0.0, 0.0, 0.0]}}}, "in_rev-vdW-DF2": {"apart": {"Al(Me-amd)(C2H5)2*": "N to 1 Al (×2); C to 1 Al", "Al(Me-amd)(C2H5)*": "Al to 3 Al; N to 1 Al (×2); C to 1 Al", "C2H5*": "C to 1 Al"}, "along_the_path": {"before": {"eV_against_the_top_on_the_structures_mesh": -0.09, "parting_Al1–C9_Å": 2.56, "bonded": "Al to 3 Al; C to 1 Al; N to 1 Al (×2)"}, "top": {"eV_against_the_top_on_the_structures_mesh": 0.0, "parting_Al1–C9_Å": 2.92, "bonded": "Al to 2 Al; C to 1 Al; N to 1 Al (×2)"}, "after": {"eV_against_the_top_on_the_structures_mesh": -0.83, "parting_Al1–C9_Å": 4.63, "bonded": "Al to 4 Al; C to 1 Al; N to 1 Al (×2)"}}, "at_the_top": {"bonds_to_the_slab_Å": {"Al1–Al(s)": [2.56, 3.03], "C9–Al(s)": [2.07], "N20–Al(s)": [2.1], "N26–Al(s)": [2.05]}, "own_bonds_Å": {"Al1–C2": 2.0, "C2–C5": 1.54, "C9–C12": 1.53, "Al1–N20": 2.09, "C16–N20": 1.48, "N20–C21": 1.38, "C21–C22": 1.5, "C21–N26": 1.34, "N26–C27": 1.47}, "bader_charge_e": -1.58, "bader_charges_e": {"Al1": 1.06, "C2": -0.64, "C5": 0.03, "C9": -0.64, "C12": 0.01, "C16": 0.29, "N20": -1.47, "C21": 0.89, "C22": 0.01, "N26": -1.35, "C27": 0.3}, "work_function_eV": {"clean": 3.88, "with_it": 3.23}, "largest_move_of_a_slab_atom_Å": 0.31, "wavenumbers_cm-1": "78i 22 48 64 72 83 95 111 135 161 162 180 183 200 209 216 229 238 246 255 263 282 293 333 381 397 398 500 526 533 570 578 607 768 865 894 918 927 929 966 981 985 1011 1083 1095 1102 1113 1129 1138 1162 1189 1212 1303 1345 1351 1356 1365 1385 1394 1399 1404 1419 1420 1428 1432 1436 1439 1443 1451 1454 1462 2838 2879 2906 2907 2915 2916 2918 2925 2940 2951 2963 2968 2971 2975 2983 2993 3008 3010 3051", "structure_Å": "Al1 0.00 0.00 2.36; C2 -0.27 0.02 4.34; H3 0.68 0.26 4.86; H4 -0.57 -0.98 4.69; C5 -1.34 1.06 4.71; H6 -2.30 0.83 4.22; H7 -1.06 2.08 4.40; H8 -1.53 1.09 5.80; C9 -0.74 -2.82 2.27; H10 -0.52 -3.91 2.21; H11 0.07 -2.44 2.92; C12 -2.09 -2.62 2.96; H13 -2.88 -3.21 2.47; H14 -2.42 -1.57 2.94; H15 -2.07 -2.95 4.02; C16 2.04 2.16 2.85; H17 1.23 2.82 2.51; H18 1.96 2.03 3.94; H19 3.00 2.65 2.61; N20 1.89 0.87 2.14; C21 2.60 -0.20 2.65; C22 3.58 -0.02 3.76; H23 4.07 0.96 3.70; H24 4.35 -0.80 3.72; H25 3.09 -0.09 4.75; N26 2.27 -1.41 2.18; C27 2.67 -2.56 2.99; H28 2.14 -3.45 2.63; H29 2.41 -2.41 4.05; H30 3.75 -2.77 2.91; Al(s) -1.05 0.40 0.05; Al(s) 1.66 1.08 0.06; Al(s) -0.59 -2.35 0.26; Al(s) 2.33 -1.79 0.16"}}, "notes": ["Whatever has over nine atoms other than H is in a wider cell than the rest. Each energy is taken against its own cell's clean slab.", "Past the top further bonds part, to give Al(C2H5)* + Me-amd* + C2H5*, so the path doesn't end at the equation's products, and any backward rate follows only from detailed balance.", "No barrier was sought between the gas and its adsorbed state."], "run_times": ["a search for a fragment's poses with the learned potential PET-MAD (174 atoms): 1,570 s on 16 vCPUs (Intel Xeon).", "a search for a step's saddles with the learned potential PET-MAD (174 atoms): 5,518 s on 16 vCPUs (Intel Xeon).", "rev-vdW-DF2 search for a saddle and its ends in our DFT code, with the learned potential PET-MAD choosing the steps, 3 runs (174 atoms): 961 to 9,340 s each on 16 vCPUs (AMD EPYC, Intel Xeon).", "rev-vdW-DF2 relaxation of a slab in our DFT code (144 atoms): 128 s on 16 vCPUs (Intel Xeon).", "rev-vdW-DF2 single point on a slab in our DFT code, with a search for lower electronic states, 2 runs (144 atoms): 99 to 707 s each on 16 vCPUs (AMD EPYC, Intel Xeon).", "r²SCAN+rVV10 single point on a slab in our DFT code, with a search for lower electronic states, 2 runs (144 to 174 atoms): 319 to 380 s each on 16 vCPUs (AMD EPYC, Intel Xeon).", "optB88-vdW single point on a slab in our DFT code, with a search for lower electronic states, 2 runs (144 to 174 atoms): 102 to 109 s each on 16 vCPUs (AMD EPYC).", "RPBE single point on a slab in our DFT code, with a search for lower electronic states, 2 runs (144 to 174 atoms): 76 to 117 s each on 16 vCPUs (AMD EPYC).", "searches for saddles and their ends with a learned potential, and not DFT (174 atoms): 47 s on one shared H100.", "a run of our DFT code that needed more memory (174 atoms): 780 s on 16 vCPUs (Intel Xeon).", "rev-vdW-DF2 single point on a slab in our DFT code, with a search for lower electronic states (174 atoms): 281 s on 32 vCPUs (AMD EPYC).", "rev-vdW-DF2 force constants of an adsorbate by finite differences in our DFT code, 5 runs (174 atoms): 1,436 to 4,297 s each on 16 vCPUs (AMD EPYC, Intel Xeon)."]}